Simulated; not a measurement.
{"formula": "Sc2Ni2Ge", "space_group": "C2/c", "property": "orbital make-up of the electronic states", "method": {"name": "r²SCAN, with Löwdin's projections of the states", "program": "our DFT code", "known_error": "In our tests on 61 crystals, our DFT code and VASP agreed within 0.05 eV on a centre and 1 point on a share nine times in ten, but another choice of orbitals often changes a share by 10 to 60% of itself, and typically moves a centre by 0.1 eV, or by 0.3 for an early metal's d and 0.7 for a metal's p."}, "notes": ["Our DFT code projects the states on free atoms' orbitals, made orthogonal by Löwdin's method, and our own script averages over energy, so counts and shares are approximate.", "A shell's centre is the mean energy of the middle 80% of its filled states, over all its element's atoms, and its marks are the means around their 10% and 90% points. Its count includes its share of the bonds, so a formally empty shell has one too.", "Energies are from the Fermi level, and states are counted down to −12 eV, or −17 for Sc 3d, Ge 4s and Ge 4p. A shell may have gaps between its marks, so its centre is a mean and needn't be a level. Weight in a distant band can pull a mark far out, and the centre too.", "Densities of states are of both spins, and are converged to about 5%, except beside narrow peaks and in dips. Those at the Fermi level are averaged over about 0.1 eV, so beside a steep edge they take in its tail.", "The rest of the states lies in shells that aren't named, such as most elements' outer s, or in no orbital, as between the atoms. Most metals' empty p shells aren't projected on, so their neighbours' counts and shares take in part of that weight.", "The d shell of Sc is wide enough to take in part of the neighbours' states, so its weight in the filled states and at the Fermi level can be too high."], "structure": {"cell": {"a": 8.767, "b": 5.07, "c": 7.252, "beta": 104.62}, "sites": [["Sc", "8f", 0.1511, 0.1461, 0.1505], ["Ni", "8f", 0.1332, 0.3651, 0.4974], ["Ge", "4e", 0, 0.6667, 0.25]], "relaxed_in": "r²SCAN", "starting_structure": "a calculated one from the Alexandria database"}, "values": {"filled_shells": {"Sc 3d": {"electrons_per_atom": 1.9, "centre_eV": -2.16, "lower_mark_eV": -5.1, "upper_mark_eV": -0.3}, "Ni 3d": {"electrons_per_atom": 8.9, "centre_eV": -2.25, "lower_mark_eV": -3.4, "upper_mark_eV": -1.2}, "Ge 4s": {"electrons_per_atom": 1.4, "centre_eV": -9.45, "lower_mark_eV": -10.3, "upper_mark_eV": -4.8}, "Ge 4p": {"electrons_per_atom": 3.4, "centre_eV": -3.53, "lower_mark_eV": -5.6, "upper_mark_eV": -0.8}}, "states_at_the_fermi_level_per_eV_per_atom": 0.59, "mean_states_per_eV_per_atom_in_ranges_from_the_fermi_level": {"−1.5 to 0 eV": 0.73, "−0.3 to 0 eV": 0.56, "0 to 0.3 eV": 0.6, "0 to 1.5 eV": 0.84}, "shares_at_the_fermi_level_percent": {"Sc 3d": 46, "Ni 3d": 26, "Ge 4p": 12, "Ge 4s": 1, "the rest": 15}, "states_at_the_fermi_level_per_eV_per_atom_of_its_element": {"Sc 3d": 0.68, "Ni 3d": 0.39, "Ge 4s": 0.022, "Ge 4p": 0.34}}, "ground_state": {"method": "r²SCAN", "program": "our DFT code", "energy_above_hull_meV_per_atom": 45, "magnetic_order": "none"}, "notes_on_the_results": {"notes": ["Within 1.5 eV of the Fermi level the density of states, per eV and atom and averaged over about 0.1 eV, is highest (1.70) at the lower end of that range. Within 1.5 eV of the Fermi level it is lowest (0.41) at −0.90 eV."]}, "run_times": {"this_property": ["Our DFT code, r²SCAN single point with density of states (10 atoms, 320 k-points, 2,250-point k-mesh for the density of states): 33 s on 16 vCPUs (AMD EPYC)."]}}